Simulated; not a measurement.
{"formula": "Mg2PN3", "space_group": "Cmc2_1", "property": "point defect", "of": {"defect": "Mg vacancy"}, "method": {"name": "HSE06 supercell at one k-point, with the atoms held where r²SCAN left them after a search in PBEsol, and corrected for its size", "program": "VASP 6.6.1, with our DFT code for the band gap and the permittivities, and pydefect 0.10.1 for the correction", "known_error": "This sort of defect wasn't checked systematically, but donors' levels deeper than 0.1 eV were 0.3 eV from measured ones on average, and anion vacancies' 0.5 eV; it binds localised holes less deeply than our study in r²SCAN, by up to 2 eV in the widest gaps."}, "notes": ["Charges from +2 to −2 were calculated, in a supercell of 72 atoms whose images lie 9.7 Å apart. There, at one mean-value k-point, away from Γ, VASP relaxed 37 defect structures with PBEsol, and then, with r²SCAN, the best at each charge that the defect held. A relaxation stops, often at its first step in the second functional, once it is predicted to gain under 4 meV more in the first or 8 meV in the second, and that gain is counted. One that runs out of steps may have up to 50 meV left. The size correction (after Kumagai and Oba) uses a static permittivity of 7.4 to 12.8 by axis.", "At a charge of 0 or above, the vacancy's holes can bond the anions around it in many ways. So further starting structures brought those anions together, or moved one towards the empty site. The most promising new structures, if any, were also relaxed in r²SCAN, and count where it finds them clearly lower. A still lower one isn't ruled out.", "The remaining notes are on the crystal's structure and ground state.", "The gap in r²SCAN is typically 20 to 30% too narrow, by our tests."], "caution": "Some of these results are doubtful; see the notes after them.", "values": {"host_band_gap_eV": 5.06, "stable_charges": [0, -1, -2], "further_charges_may_be_stable": true, "transition_levels": [{"charges": "0/-1", "above_valence_band_eV": null, "below_conduction_band_eV": null}, {"charges": "-1/-2", "above_valence_band_eV": 1.18, "below_conduction_band_eV": 3.88}]}, "structure": {"cell": {"a": 9.723, "b": 5.653, "c": 4.708}, "sites": [["Mg", "8b", 0.1633, 0.1662, 0], ["P", "4a", 0, 0.338, 0.478], ["N", "4a", 0, 0.3901, 0.1236], ["N", "8b", 0.1405, 0.1968, 0.5498]], "relaxed_in": "r²SCAN", "starting_structure": "a calculated one from the Materials Project"}, "ground_state": {"method": "r²SCAN", "program": "our DFT code", "energy_above_hull_meV_per_atom": 0, "magnetic_order": "none"}, "notes_on_the_results": {"notes": ["VASP then ran HSE06 on two of the defect's structures and on the perfect cell, with the atoms held. Those are the states that were stable in r²SCAN or might become so, and the hybrid hasn't tested any other charge. The valence-band top is the perfect cell's highest level, moved by r²SCAN's step from its k-point to the true top, and the gap of 5.1 eV is HSE06's by our DFT code.", "As the Fermi level rises through the gap, the defect's charge goes from 0 to −1, then −2. (0/−1) isn't settled: at a charge of 0, a further hole may well be held like the one before it, but this method can't show by how much. (−1/−2) lies 1.18 eV above the valence-band top and 3.88 eV below the conduction-band bottom. It isn't known whether the defect can turn positive.", "Counting from the valence-band top, the study from r²SCAN's energies, in the same gap, has (0/−1) not settled; (−1/−2) at 1.62 eV. That study's energy at a charge of −1 isn't plain r²SCAN's, whose self-interaction tends to spread a carrier. The trapped hole's energy is taken from its orbital, as calculated in the same structure without that carrier.", "At a charge of −2, its 4 nearest N (at first 2.07 to 2.14 Å away) move about 0.15 Å outwards. At a charge of −1, with one unpaired electron and 64% of the atoms' spin on one N, its 4 nearest N (at first 2.07 to 2.14 Å away) move by 0.1 to 0.3 Å outwards.", "With self-interaction taken out, the study in r²SCAN traps a hole 1.62 eV from the valence-band top, at a charge of −1. Methods can differ by half an eV or more on such a carrier, even on one structure.", "HSE06 often makes so wide a gap too narrow, by a few tenths of an eV or, in the widest, by over 2 eV, so levels may lie further from one edge or both than is given, and one just inside the true gap may be missed."]}, "run_times": {"this_property": ["Our DFT code, r²SCAN single point (12 atoms, 72 k-points): 4 s on 4 vCPUs (AMD EPYC).", "Our DFT code, HSE06 single point with band energies (12 atoms, 48 k-points, bands at 5 k-points): 20 s on 16 vCPUs (AMD EPYC).", "Our DFT code, r²SCAN single point with band energies (12 atoms, 126 k-points, bands at 4 k-points): 8 s on 4 vCPUs (AMD EPYC).", "Our DFT code, r²SCAN DFPT Γ-point phonons, permittivity and Born charges with their ground state (12 atoms, 72 k-points, further k-points of its own for the field's response): 19 s on 16 vCPUs (Intel Xeon).", "pydefect, finite-size charge corrections, 42 runs: 2 to 4 s each on 4 vCPUs (AMD EPYC), summing to 99 s.", "Its runs, timed or not, include those on the perfect crystal, and the semilocal search for the defect's structures."]}}